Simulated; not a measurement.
{"formula": "Cd2SnO4", "space_group": "Pbam", "property": "the band gap in LAK, TASK, mTASK or HLE17, semilocal stand-ins for a hybrid", "method": {"name": "a meta-GGA made for gaps, starting from the crystal as relaxed in r²SCAN", "program": "VASP 6.6.1", "settings": {"functional": "mTASK"}, "run_in": "mTASK", "in_general": "Each meta-GGA is self-consistent on the ground state's structure and magnetic order, without spin–orbit coupling. Against measured gaps, our mean signed errors for s–p semiconductors and for insulators over 4.5 eV were: TASK +0.1 and −0.5 eV, mTASK +0.4 and +0.5, LAK −0.2 and −2.4, HLE17 −0.3 and −1.7, and r²SCAN −0.6 and −2.5. All were low for oxides with empty d shells, and TASK averaged −0.7 in oxides and fluorides. VASP gives the levels, and our own scripts find the band edges. Any check in GPAW calls Libxc through a wrapper of our own for LAK and HLE17, and makes some of its PAW files afresh."}, "values": {"band_gap_in_mTASK_in_eV": 2.05, "excess_of_the_least_direct_gap_over_the_band_gap_in_mTASK_in_eV": 0.02}, "structure": {"cell": {"a": 5.586, "b": 9.935, "c": 3.2}, "sites": [["Cd", "4g", 0.06, 0.3233, 0], ["Sn", "2b", 0, 0, 0.5], ["O", "4g", 0.2343, 0.0408, 0], ["O", "4h", 0.1361, 0.8082, 0.5]], "relaxed_in": "r²SCAN", "starting_structure": "a measured one from the Crystallography Open Database"}, "notes_on_the_results": {"notes": ["Band gap in mTASK, by VASP, on the structure that r²SCAN gave: 2.05 eV, indirect, from the zone-boundary point k = (0, 0, 0.5) to Γ. The least direct gap is 2.07 eV, at Γ. Here k is in the reciprocal axes of the conventional cell.", "Band gap in r²SCAN itself, by our DFT code in the ground state: 1.13 eV, indirect, from the zone-boundary point k = (0, 0, 0.5) to Γ."]}, "run_times": {"this_calculation": ["VASP, mTASK ground state and band-edge search (14 atoms, 60 k-points): 12 min on 16 vCPUs (AMD EPYC)."]}}